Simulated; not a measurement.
{"formula": "SrSiP2", "space_group": "I-42d", "property": "infrared spectrum", "method": {"name": "r²SCAN, from the harmonic vibrations at Γ and the Born charges", "program": "dft", "known_error": "In our tests of r²SCAN on 200 measured infrared and Raman lines of 41 crystals, half of the frequencies were within 1.6% and nine in ten within 7%, soft ones worst, but no intensity was compared with a measurement."}, "notes": ["By symmetry, the optical modes are A1 + 3B1, seen in Raman spectra alone; 3B2 + 6E, seen in both Raman and infrared spectra; and 2A2, seen in neither.", "Only a few kinds of bond are examined in naming a mode's motion, so it may also stretch others.", "The lines are at their harmonic, transverse frequencies. Stability away from Γ wasn't calculated. Intensities are areas, averaged over directions and for a mole of the formula as it's written. A relative one has the largest as 100, and is null where symmetry forbids the line. Brackets give the direction of the field that is absorbed. Only the main shares of the kinetic energy are given.", "The remaining notes are on the crystal's structure and ground state.", "The gap in r²SCAN is typically 20 to 30% too narrow, by our tests."], "values": {"infrared_active_lines": 9, "strongest_line_cm-1": 489, "its_intensity_km_per_mol": 976, "total_intensity_km_per_mol": 2069, "highest_polar_longitudinal_frequency_cm-1": 525, "lines": [{"frequency_cm-1": 82, "symmetry": "B1", "relative_intensity": null, "raman_active": true, "kinetic_energy": "Sr 99%"}, {"frequency_cm-1": 87, "symmetry": "B2 (∥ c)", "relative_intensity": 12, "raman_active": true, "kinetic_energy": "Sr 51%, P 34%, Si 16%"}, {"frequency_cm-1": 111, "symmetry": "E (⊥ c)", "relative_intensity": 1, "raman_active": true, "kinetic_energy": "Sr 66%, P 33%"}, {"frequency_cm-1": 143, "symmetry": "E (⊥ c)", "relative_intensity": 6, "raman_active": true, "kinetic_energy": "Sr 43%, P 33%, Si 24%"}, {"frequency_cm-1": 155, "symmetry": "A2", "relative_intensity": null, "raman_active": false, "kinetic_energy": "P 100%"}, {"frequency_cm-1": 160, "symmetry": "E (⊥ c)", "relative_intensity": 17, "raman_active": true, "kinetic_energy": "P 64%, Sr 36%"}, {"frequency_cm-1": 218, "symmetry": "B2 (∥ c)", "relative_intensity": 14, "raman_active": true, "kinetic_energy": "P 68%, Si 32%"}, {"frequency_cm-1": 250, "symmetry": "E (⊥ c)", "relative_intensity": 21, "raman_active": true, "kinetic_energy": "P 55%, Si 40%"}, {"frequency_cm-1": 295, "symmetry": "A1", "relative_intensity": null, "raman_active": true, "kinetic_energy": "P 100%"}, {"frequency_cm-1": 299, "symmetry": "B1", "relative_intensity": null, "raman_active": true, "kinetic_energy": "P 50%, Si 50%"}, {"frequency_cm-1": 391, "symmetry": "A2", "relative_intensity": null, "raman_active": false, "kinetic_energy": "P 100%", "motion": "stretches Si–P"}, {"frequency_cm-1": 403, "symmetry": "B1", "relative_intensity": null, "raman_active": true, "kinetic_energy": "Si 50%, P 49%", "motion": "stretches Si–P"}, {"frequency_cm-1": 434, "symmetry": "B2 (∥ c)", "relative_intensity": 15, "raman_active": true, "kinetic_energy": "P 64%, Si 36%", "motion": "stretches Si–P"}, {"frequency_cm-1": 464, "symmetry": "E (⊥ c)", "relative_intensity": 26, "raman_active": true, "kinetic_energy": "Si 68%, P 32%", "motion": "stretches Si–P"}, {"frequency_cm-1": 489, "symmetry": "E (⊥ c)", "relative_intensity": 100, "raman_active": true, "kinetic_energy": "Si 51%, P 49%", "motion": "stretches Si–P"}]}, "structure": {"cell": {"a": 6.85, "c": 7.84}, "sites": [["Sr", "4a", 0, 0, 0], ["Si", "4b", 0, 0, 0.5], ["P", "8d", 0.3424, 0.25, 0.125]], "relaxed_in": "r²SCAN", "starting_structure": "a calculated one from the Alexandria database"}, "ground_state": {"method": "r²SCAN", "program": "dft", "energy_above_hull_meV_per_atom": 15, "magnetic_order": "none"}, "notes_on_the_results": {"notes": ["The Born charges, as means over directions and each element's atoms, are 2.45 for Sr, 2.46 for Si and −2.46 for P. A line's dipole needn't follow from the mean Born charges, since their principal values run from 1.64 to 2.87 for Si.", "The remaining notes are on the crystal's structure and ground state.", "The crystal lies 15 meV per atom above another structure of this formula, one from Alexandria in space group C2/c."]}, "run_times": {"this_property": ["r²SCAN DFPT Γ-point phonons, permittivity and Born charges with their ground state (8 atoms, 5×5×5 k-mesh, further k-points of its own for the field's response): 13 s on 16 vCPUs (AMD EPYC)."]}}